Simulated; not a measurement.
{"formula": "Ni7UO2(BO4)2(BO3)2", "space_group": "Pnnm", "property": "Bader charges", "method": {"name": "r²SCAN+U (U = 2.4 eV on Ni and 1 eV on uranium), with Bader's analysis of the density", "program": "our DFT code", "known_error": "In our tests on over 100 crystals, our DFT code's and VASP's mean charges of an element differed by 0.01 e in the median, and by about 0.3 e at most, in perchlorates, where our DFT code's match a calculation with all the electrons."}, "notes": ["Sites are numbered by element in the order of the structure's list, and are given only where an element's atoms differ by 0.05 e or more.", "A Bader charge is not an oxidation state: in a salt it's usually smaller, and in an alloy it also counts how the atoms share the space.", "Our own script averages the atoms' charges, and gives any maximum of the density on a bond between two like atoms of a non-metal or metalloid to those atoms.", "The values leave out spin–orbit coupling.", "The remaining notes are on the crystal's structure and ground state.", "In our tests on oxides of divalent Mn or Ni, the gap in r²SCAN with a U was mostly too narrow, by up to 1.8 eV.", "With spin–orbit coupling a gap in r²SCAN+U is usually too narrow, so it needn't be nearer the real one than the gap without.", "r²SCAN+U can choose the wrong magnetic order, or give one to a crystal that really has none."], "caution": "The crystal's structure or ground state is in some doubt; see the notes after the results.", "structure": {"cell": {"a": 4.504, "b": 20.228, "c": 5.869}, "sites": [["Ni", "2a", 0, 0, 0], ["Ni", "4g", 0.4995, 0.2364, 0], ["Ni", "8h", 0.0035, 0.8706, 0.2514], ["U", "2c", 0, 0.5, 0], ["B", "4g", 0.0407, 0.3066, 0], ["B", "4g", 0.4312, 0.0879, 0], ["O", "4g", 0.2539, 0.914, 0], ["O", "4g", 0.2522, 0.6749, 0], ["O", "4g", 0.2794, 0.1522, 0], ["O", "4g", 0.29, 0.4308, 0], ["O", "8h", 0.2016, 0.2949, 0.1987], ["O", "8h", 0.2071, 0.5512, 0.2953]], "relaxed_in": "r²SCAN+U (U = 2.4 eV on Ni and 1 eV on uranium)", "starting_structure": "a measured one from the Crystallography Open Database"}, "values": {"mean_charges_e": {"Ni": 1.36, "U": 3.08, "B": 2.41, "O": -1.39}, "charges_of_unlike_sites_e": {"O1": -1.47, "O2": -1.5, "O3": -1.41, "O4": -1.08, "O5": -1.48, "O6": -1.35}, "mean_basin_volumes_Å3": {"Ni": 8.8, "U": 14.5, "B": 1.4, "O": 11.6}}, "ground_state": {"method": "r²SCAN+U", "program": "our DFT code", "energy_above_hull_meV_per_atom": 0, "magnetic_order": "antiferromagnetic"}, "notes_on_the_results": {"notes": ["The remaining notes are on the crystal's structure and ground state.", "The ground state's band edges weren't searched for again with spin–orbit coupling, so its gap with that may be too wide."]}, "run_times": {"this_property": ["Our DFT code, r²SCAN+U single point with Bader charges (56 atoms, 100 k-points, spin-polarised): 5.7 min on 16 vCPUs (Intel Xeon)."]}}